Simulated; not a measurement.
{"formula": "TiMoB2", "space_group": "Amm2", "property": "optical response and colour of a metal", "method": {"name": "r²SCAN", "program": "dft", "known_error": "In our tests on 21 metals, its reflectance near 633 nm missed the measured one by 4 percentage points in the median, but by 19 to 28 in copper, TiN and AuAl₂, and in an earlier test by 38 in VN."}, "notes": ["The spectrum is that of independent particles, without local fields or spin–orbit coupling. The free electrons' damping isn't calculated, but taken as 0.1 eV. The transitions between bands are smeared by 0.1 eV, and their lifetimes, which would smooth peaks and dips, are left out.", "A reflectance is a flat surface's at normal incidence, and the colour is that of its mirror reflection in daylight. They and ε are means over polarisations. The film is free-standing and has that mean ε, and the sunlight is AM1.5G. The sphere is far smaller than the wavelength, and a value for a range is a mean over photon energy. The dip is the lowest clear local minimum from 390 to 750 nm, and its place is only rough.", "The lowest plasmon is taken as the first energy at which ε₁ rises through zero with an ε₂ under 2, or under 5 if that zero is sharp. The strongest peak of energy loss can lie far higher. Over 8 eV ε₁ often grazes zero, so the plasmon can be many eV wide, and another zero could have counted. Its energy hasn't been tested against measurement."], "values": {"unscreened_plasma_energy_of_free_electrons_eV": 3.28, "least_unscreened_plasma_energy_over_polarisations_eV": 2.77, "polarisation_of_plasmon_and_onset": "along c", "lowest_plasmon_eV": 23.41, "interband_onset_eV": null, "reflectance_percent": {"450 nm": 44, "550 nm": 51, "633 nm": 57, "650 nm": 58}, "permittivity_at_633_nm": {"ε1": -0.18, "ε2": 22}, "dip_in_reflectance": {"wavelength_nm": 410, "reflectance_percent": 43}, "interband_ε2": {"0.5 eV": 57, "0.75 eV": 46, "1 eV": 46, "1.25 eV": 42, "1.5 eV": 34, "2 eV": 21, "3 eV": 14, "5 eV": 13}, "plasmonic_quality_−ε1/ε2_at_633_nm": 0.01, "colour_CIELAB": {"L*": 77, "a*": 2, "b*": 8, "C*": 9}, "sunlight_absorbed_by_an_opaque_piece_percent": 43, "daylight_through_a_10_nm_film_percent": 25, "width_of_hyperbolic_range_eV": 0.0, "absorption_of_a_small_sphere_in_water_um2_per_um3": {"400 to 700 nm": 14, "700 to 1350 nm": 3.7}, "mean_interband_ε2_from_800_to_2500_nm": 44}, "structure": {"cell": {"a": 3.075, "b": 3.167, "c": 8.426}, "sites": [["Ti", "2a", 0, 0, 0], ["Mo", "2b", 0.5, 0, 0.293], ["B", "2a", 0, 0, 0.7069], ["B", "2b", 0.5, 0, 0.5883]], "relaxed_in": "r²SCAN", "starting_structure": "a calculated one from the Materials Project"}, "ground_state": {"method": "r²SCAN", "program": "dft", "energy_above_hull_meV_per_atom": 0, "magnetic_order": "none"}, "notes_on_the_results": {"notes": ["The free electrons' plasma energy is 3.28 eV (3.5 along a, 2.8 along b and 3.5 along c). The plasmon is given for light polarised along c, where the crystal conducts best. That polarisation's ε₁ first rises through zero at 0.52 eV, but with an ε₂ of 50 that is too damped to count as a plasmon. The lowest zero that is sharp, or has little loss, is the plasmon at 23.41 eV.", "Up to 8 eV, the mean ε₂ of the transitions between bands has local peaks of 58 at 0.5 eV and 20 at 4.2 eV. For light polarised along c, the ε₂ of the transitions between bands is already over 1 at 0.3 eV, the lowest energy that is looked at, so no onset is given. A clear window, in which it stays under 1 just above the plasmon, is looked for only where the plasmon lies under 5 eV.", "At 633 nm, by axis, ε is −6.7 + 17i along a, 5.1 + 26i along b and 1.0 + 24i along c. Depending on the polarisation, it reflects 60% along a, 55% along b and 56% along c, a contrast of 5 points.", "The absorption of a small sphere of it in water has no strong, clear peak between 0.5 and 5 eV, but rises to 39 μm² per μm³ by 5 eV. The sphere's plasmon needs ε₁ near −3.5 and a small ε₂.", "From 1.20 eV to 2.42 eV, ε₁ is negative for one polarisation and positive for another, and that is the widest of several such stretches. But to count as hyperbolic it has to be larger in size than ε₂ in both, and no such range is 0.05 eV wide. Within that stretch it comes nearest at 1.68 eV, where ε is −11 + 24i along a, 9.0 + 29i along b and −0.02 + 29i along c."]}, "run_times": {"this_property": ["r²SCAN single point with independent-particle optics (4 atoms, 1,350 k-points, 25 empty bands): 16 min on 4 vCPUs (AMD EPYC)."]}}